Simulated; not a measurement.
{"formula": "TlPmGeS4", "space_group": "P2_1/m", "property": "band gap", "method": {"name": "HSE06, without phonons or spin–orbit coupling, but for the values that name the coupling", "program": "our DFT code", "known_error": "In our tests on six semiconductors with 4f electrons in the core, HSE06's gap was narrower than the measured one, mostly an edge of absorption, by 0.35 eV on average and by up to 0.6."}, "notes": ["HSE06's band edges were sought on its k-mesh, at points where the ground state's bands lie at or near their edges, and where its own levels pointed to a narrower gap. So a place that symmetry doesn't fix is usually taken from those bands, and is only rough.", "Real 4f levels can lie within the gap, and absorb light below it.", "Coordinates of k are in the reciprocal axes of the conventional cell.", "The remaining notes are on the crystal's structure and ground state.", "Pm is calculated as trivalent, with its 4f electrons held in the core, so their moment and levels are left out. Its PAW file is pslibrary's, regenerated with an added f projector that was set by agreement with VASP.", "The ground state's values with spin–orbit coupling are our DFT code's without it, plus the changes that VASP finds in r²SCAN, since our DFT code can't add it with our PAW files that hold 4f electrons in the core."], "values": {"band_gap_eV": 2.85, "gap_type": "indirect", "valence_top_at": "Γ", "conduction_bottom_at": "zone-boundary point k = (0.5, 0, −0.5)", "least_direct_gap_eV": 2.98, "least_direct_gap_at": "near k = (0.1, 0, −0.19)", "band_gap_with_spin_orbit_eV": 2.82, "least_direct_gap_with_spin_orbit_eV": 2.92}, "structure": {"cell": {"a": 6.539, "b": 6.583, "c": 8.583, "beta": 107.87}, "sites": [["Tl", "2e", 0.2387, 0.25, 0.4341], ["Pm", "2e", 0.267, 0.25, 0.944], ["Ge", "2e", 0.7174, 0.25, 0.8146], ["S", "2e", 0.9168, 0.25, 0.0756], ["S", "2e", 0.9146, 0.25, 0.6505], ["S", "4f", 0.5076, 0.0088, 0.2213]], "relaxed_in": "r²SCAN+rVV10", "starting_structure": "a calculated one from the Alexandria database"}, "ground_state": {"method": "r²SCAN+rVV10", "program": "our DFT code", "energy_above_hull_meV_per_atom": 0, "band_gap_eV": 2.26, "band_gap_with_spin_orbit_eV": 2.23, "magnetic_order_without_4f_moments": "none"}, "notes_on_the_results": {"notes": ["The gap with spin–orbit coupling is HSE06's, less the 0.03 eV that the coupling takes from the gap in VASP's r²SCAN on this structure. That is only an estimate. The least direct gap with it is estimated in the same way. The coupling can't be added in our DFT code, since our PAW files with 4f electrons in the core are only scalar-relativistic."]}, "run_times": {"this_property": ["Our DFT code, HSE06 single point with band energies (14 atoms, 24 k-points, bands at 6 k-points): 2.8 min on 16 vCPUs (Intel Xeon)."]}}